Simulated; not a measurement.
{"formula": "CuMnTeO6", "space_group": "P4_2nm", "property": "surface energy and work function", "of": {"face": "(1 1 0)", "termination": "3 O, with Cu2Mn2Te2O6 at 1.26 Å beneath it as cut"}, "method": {"name": "r²SCAN on a slab", "program": "dft", "known_error": "In our r²SCAN tests on four faces of Fe and Ni, work functions were 0.25 to 1.0 eV too low, and Fe's mean surface energy matched measurement; other magnets' are untested."}, "notes": ["The slab was started in the crystal's magnetic order, and no other was tried at the face.", "The surface stress is rough: in our test on one face of a metal, it went from 0.8 to 1.9 N/m with the mesh and the thickness.", "The moments are sizes, for each element's outermost atoms, however deep those lie. Each is within a sphere whose radius is about 0.4 of its atom's shortest bond, so a change in that bond at the face changes the value by that alone.", "The cut breaks 3.5 Cu–O (2.01 Å), 3.5 Mn–O (1.93 Å) and 3.5 Te–O (1.95 Å) bonds per nm², for the two new faces together.", "The slab's atoms weren't shaken in DFT, so any distortion that orders the orbitals at the face may have been missed. In our tests with a U on six faces whose ions have a choice of orbitals, shaking lowered two surface energies, by 12 and 23%.", "The slab is bare and stoichiometric. A learned potential (PET-OMat) chose its cut and starting positions, from which r²SCAN relaxed it. A reconstruction may have been missed, and no other thickness was tried.", "The values leave out spin–orbit coupling.", "The remaining notes are on the crystal's structure and ground state.", "r²SCAN binds monovalent Cu in oxides too weakly against divalent Cu and the metal, by about 0.1 eV for each Cu atom in our test against measurement. So it makes Cu₂O unstable against CuO and Cu, though the real one is stable.", "Without a U, r²SCAN can turn an insulating oxide or halide with moments into a metal.", "r²SCAN can give a metal moments that are too large, or that the real one lacks, and can choose the wrong order."], "caution": "Some of these results are doubtful; see the notes after them.", "values": {"surface_energy_J_per_m2": 0.87, "work_function_eV": 6.8, "tensile_surface_stress_averaged_over_directions_N_per_m": 2.0, "outer_atoms_move_out_from_slab_middle_A": {"O": {"least": -0.04, "greatest": 0.08}}, "moment_within_spheres_of_topmost_atoms_μB": {"Cu": 0.78, "Mn": {"least": 2.21, "greatest": 3.18}}, "their_moment_within_spheres_in_the_crystal_μB": {"Cu": 0.79, "Mn": 2.73}}, "structure": {"cell": {"a": 4.558, "c": 8.947}, "sites": [["Cu", "2a", 0, 0, 0], ["Mn", "2a", 0, 0, 0.3324], ["Te", "2a", 0, 0, 0.6675], ["O", "4c", 0.1875, 0.1875, 0.4978], ["O", "4c", 0.2002, 0.2002, 0.8286], ["O", "4c", 0.1976, 0.1976, 0.172]], "relaxed_in": "r²SCAN", "starting_structure": "a calculated one from the Alexandria database", "slab": {"atoms": 72, "thickness_A": 12.9, "surface_cell": {"a": 6.45, "b": 8.95, "gamma": 90.0}}}, "ground_state": {"method": "r²SCAN", "program": "dft", "energy_above_hull_meV_per_atom": 4, "magnetic_order": "ferrimagnetic"}, "notes_on_the_results": {"notes": ["In r²SCAN+U (U = 1.7 eV on Mn) the crystal is a metal. Here it's relaxed and cut without the U, which our slabs keep only for closed shells, or for magnets with a clear gap. The slab's d or f electrons may still have settled in other orbitals than the crystal's, which isn't checked directly."]}, "run_times": {"this_property": ["The learned potential PET-OMat, first guess at the structure, which DFT may not use (18 atoms): 10 s on 4 vCPUs (AMD EPYC).", "The learned potential PET-OMat, screening and relaxations of candidate slabs, 4 runs: from 73 s (at most 96 atoms, 1 face) to 4.6 min (at most 146 atoms, 2 faces) on 16 vCPUs (AMD EPYC), summing to 12 min.", "r²SCAN relaxation in a fixed cell, 3 runs (spin-polarised, cell with vacuum): from 1.9 min (36 atoms, 64 k-points, 5 steps) to 13 min (54 atoms, 40 k-points, 9 steps) on 16 vCPUs (Intel Xeon), summing to 24 min.", "r²SCAN single point, 6 runs (spin-polarised): from 53 s (18 atoms, 1,152 k-points) to 9.4 min (54 atoms, 84 k-points, cell with vacuum) on 16 vCPUs (Intel Xeon), summing to 22 min.", "Together these used 16 vCPU-hours.", "These runs were for 3 cuts of its faces together."]}}